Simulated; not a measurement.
{"formula": "Sr3Pd2Zn", "space_group": "Pnma", "property": "orbital make-up of the electronic states", "method": {"name": "r²SCAN, with Löwdin's projections of the states", "program": "our DFT code", "known_error": "In our tests on 61 crystals, our DFT code and VASP agreed within 0.05 eV on a centre and 1 point on a share nine times in ten, but another choice of orbitals often changes a share by 10 to 60% of itself, and typically moves a centre by 0.1 eV, or by 0.3 for an early metal's d and 0.7 for a metal's p."}, "notes": ["Our DFT code projects the states on free atoms' orbitals, made orthogonal by Löwdin's method, and our own script averages over energy, so counts and shares are approximate.", "A shell's centre is the mean energy of the middle 80% of its filled states, over all its element's atoms, and its marks are the means around their 10% and 90% points. Its count includes its share of the bonds, so a formally empty shell has one too.", "In our tests against measurement (in arXiv:1505.05245 and arXiv:2007.11150), r²SCAN put the d states of Zn and Cd 1.6 to 3.2 eV too high.", "Energies are from the Fermi level, and states are counted down to −12 eV, or −17 for Zn 3d. A shell may have gaps between its marks, so its centre is a mean and needn't be a level. Weight in a distant band can pull a mark far out, and the centre too.", "Densities of states are of both spins, and are converged to about 5%, except beside narrow peaks and in dips. Those at the Fermi level are averaged over about 0.1 eV, so beside a steep edge they take in its tail.", "The empty d shell of Sr is projected on for the shares, and not for the counts.", "The d shell of Sr is wide enough to take in part of the neighbours' states, so its weight at the Fermi level can be too high."], "caution": "Some of these results are doubtful; see the notes after them.", "values": {"filled_shells": {"Pd 4d": {"electrons_per_atom": 9.7, "centre_eV": -2.76, "lower_mark_eV": -3.2, "upper_mark_eV": -2.4}, "Zn 3d": {"electrons_per_atom": 10.0, "centre_eV": -7.43, "lower_mark_eV": -7.5, "upper_mark_eV": -7.4}}, "states_at_the_fermi_level_per_eV_per_atom": 0.51, "mean_states_per_eV_per_atom_in_ranges_from_the_fermi_level": {"−1.5 to 0 eV": 0.38, "−0.3 to 0 eV": 0.51, "0 to 0.3 eV": 0.46, "0 to 1.5 eV": 0.76}, "shares_at_the_fermi_level_percent": {"Sr 4d": 51, "Pd 4d": 7, "the rest": 41}, "states_at_the_fermi_level_per_eV_per_atom_of_its_element": {"Sr 4d": 0.53, "Pd 4d": 0.11, "Zn 3d": 0.007}}, "structure": {"cell": {"a": 12.391, "b": 4.416, "c": 12.683}, "sites": [["Sr", "4c", 0.0622, 0.25, 0.1208], ["Sr", "4c", 0.1984, 0.25, 0.8074], ["Sr", "4c", 0.3786, 0.25, 0.0573], ["Pd", "4c", 0.3005, 0.25, 0.4817], ["Pd", "4c", 0.4627, 0.25, 0.8185], ["Zn", "4c", 0.1274, 0.25, 0.3684]], "relaxed_in": "r²SCAN", "starting_structure": "a calculated one from the Alexandria database"}, "ground_state": {"method": "r²SCAN", "program": "our DFT code", "energy_above_hull_meV_per_atom": 10, "magnetic_order": "none"}, "notes_on_the_results": {"notes": ["Within 1.5 eV of the Fermi level the density of states, per eV and atom and averaged over about 0.1 eV, is highest (1.19) at +1.35 eV. Within 1.5 eV of the Fermi level it is lowest (0.13) at −0.80 eV.", "The rest of the states lies in shells that aren't named, such as most elements' outer s, or in no orbital, as between the atoms. At the Fermi level it is so large that the named shells are a poor description. Most metals' empty p shells aren't projected on, so their neighbours' counts and shares take in part of that weight."]}, "run_times": {"this_property": ["Our DFT code, r²SCAN single point with density of states, 2 runs (24 atoms, 72 k-points, 540-point k-mesh for the density of states): 87 s to 4.8 min each on 16 vCPUs.", "Of these, the runs added for the analysis of the shells (methods run: r²SCAN) used 23 vCPU-minutes.", "Of these, the runs added for the analysis of the Fermi level (methods run: r²SCAN) used 77 vCPU-minutes.", "A calculation may also rest on runs that weren't added for it."]}}